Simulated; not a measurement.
{"fragment": "Mo(NH3)Br4", "formula": "MoH3NBr4", "face": "β-Mo₂N(001)", "about": "Part of a network of reactions for the thermal atomic layer deposition of Mo2N on itself. The slab was cut from the crystal at rev-vdW-DF2's lattice (a = 4.244, c = 7.987 Å), and is 10.3 Å thick, with its lowest 67% of atoms held and Mo and N outermost. In rev-vdW-DF2 it had the lowest surface energy of 12 endings with the film's own formula, of 8 low-index faces that aren't polar, each in its smallest cell. In rev-vdW-DF2's tests of this slab with Cl, CO and an adatom, a finer k-mesh than the energies' moved an energy of adsorption by up to 0.03 eV (1.3%), a wider cell (where the site was the same) by 0.01 eV (0.4%), and more held layers by 0.01 eV (0.6%), where the percentages are of those energies' mean size. In rev-vdW-DF2 3.5% of the bulk crystal's phonon modes are imaginary, down to 125i cm⁻¹, so it may distort, though this slab didn't. By that functional's static energies this ending would take up more N wherever the film is stable, so a lone fragment here binds to a face that would probably be partly covered. Vibrations are taken on a rigid slab, so by the reduced mass the stretch of a bond to one of its N, other than H's, can be a quarter or more too low. The film is taken to be this form of the crystal, though it may grow in another, or be amorphous.", "method": "Plane-wave PAW DFT. rev-vdW-DF2 made the structures and vibrations, from starts that learned potentials proposed, and r²SCAN+rVV10, optB88-vdW and RPBE are single points on those structures. optB88-vdW is close kin to rev-vdW-DF2, so their agreement shows little, and RPBE has no dispersion, so it binds large fragments too weakly. A star marks what is adsorbed. Each fragment is alone in its cell on a clean face, where a film that grows is crowded and rough. Energies are electronic, with no zero-point energy unless they say so. The slab is Mo72N36, with its lowest 72 atoms held, in a cell of 1.08 nm² by 27.5 Å, with a dipole correction. Its k-mesh is 2×2 shifted for structures and 3×3 shifted for energies, which are extrapolated from a Gaussian smearing of 0.2 eV. Each energy had a search for lower electronic states. rev-vdW-DF2's also tested for a magnet, and the other methods have spin only where it found one. Free molecules and solids were relaxed in rev-vdW-DF2 too, in cells and meshes of their own, and each method has one cutoff for them and the slab. Atoms count as bonded within 1.22 times the sum of their covalent radii plus 0.1 Å, and hollows of different stacking aren't told apart. Wavenumbers are with the slab held still, so by the reduced mass the stretch of a bond to one of its atoms is too low, by up to about half where that atom is much the lighter.", "search": "The learned potential PET-MAD relaxed 112 starts, which were made by docking it at random sites. It then tried 96 changes to the lowest. Another learned potential relaxed 144 more starts. DFT relaxed 2 of the proposed structures.", "known_errors": ["Against 9 binding energies of H, O and small molecules on Ru, Rh and Ir, derived from measurements, the mean absolute error was 0.33 eV (29% of the mean size) in rev-vdW-DF2, 0.49 (43%) in r²SCAN+rVV10, 0.33 (29%) in optB88-vdW and 0.29 (25%) in RPBE. In rev-vdW-DF2, all of them were too strong. RPBE's error is mostly that of NH₃ and two alkanes, which it binds too weakly or not at all. In rev-vdW-DF2, 7 differences between them of over 0.2 eV (0.61 on average) were 25% off, and 100% had the right sign. So rev-vdW-DF2 missed our pass mark (0.2 eV and 25%, with differences under 50% off and 85% right in sign). Trends between faces are barely tested. No measured case had a halogen, a precursor or a large ligand, or was on Mo or a compound.", "In all 26 whole reactions that were checked against tabulated enthalpies (of metal halides, carbonyls and RuO₄), all four methods put the way from the gaseous precursor to the film too far uphill, by a mean 1.6 to 1.9 eV a molecule (47% to 57% of the mean size). Their spread doesn't show this error, and how it's shared among the steps is unknown.", "A random 75 early fragments were searched again, about three times as hard and from another seed. In rev-vdW-DF2 that found a state over 0.1 eV lower (3% of a mean formation energy) in 6 of them, by at most 0.8 eV. The larger ones among them had had about 50 to 65 starts on PET-MAD, where later ones have 112."], "first_starts_that_became_something_else_on_PET-MAD": {"Mo(NH3)Br3* + Br*": 22, "Mo(NH3)Br2* + 2 Br*": 6, "Mo(NH3)Br* + 3 Br*": 1}, "formation_energy_eV": {"reaction": "Mo(solid) + 4 HBr(g) + NH3(g) → Mo(NH3)Br4* + 2 H2(g)", "rev-vdW-DF2": -7.82, "r²SCAN+rVV10": -8.81, "optB88-vdW": -8.14, "RPBE": -5.37, "range": "3.44 eV, 46% of their mean size (0.99 eV without RPBE)", "signs": "agree"}, "in_rev-vdW-DF2": {"bonded": "Mo to 4 Mo; Br to 1 Mo (×4)", "bonds_to_the_slab_Å": {"Mo1–Mo(s)": [2.92, 2.93, 2.97, 2.99], "Br2–Mo(s)": [2.61], "Br3–Mo(s)": [2.61], "Br4–Mo(s)": [2.61], "Br5–Mo(s)": [2.61]}, "own_bonds_Å": {"Mo1–Br2": 2.63, "Mo1–Br3": 2.61, "Mo1–Br4": 2.64, "Mo1–Br5": 2.61, "Mo1–N6": 2.28, "N6–H7": 1.02, "N6–H8": 1.02, "N6–H9": 1.02}, "bader_charge_e": -1.02, "bader_charges_e": {"Mo1": 0.91, "Br2": -0.52, "Br3": -0.51, "Br4": -0.52, "Br5": -0.51, "N6": -1.03, "H7": 0.38, "H8": 0.38, "H9": 0.38}, "work_function_eV": {"clean": 4.15, "with_it": 3.37}, "d_band_centre_of_the_bonded_atoms_when_clean_eV": -0.3, "moment_of_the_cell_μB": 0.64, "largest_move_of_a_slab_atom_Å": 0.12, "wavenumbers_cm-1": "39 42 50 55 89 91 94 123 128 136 144 145 154 174 183 193 212 215 360 622 624 1173 1586 1597 3338 3446 3453", "poses_and_their_eV_above_it_on_the_structures_mesh": [["Mo to 4 Mo; Br to 1 Mo (×4)", 0.0], ["Mo to 3 Mo and 1 N; Br to 2 Mo (×2); Br to 1 Mo (×2)", 0.29]], "structure_Å": "Mo1 0.00 0.00 1.88; Br2 -1.83 1.83 2.34; Br3 1.83 1.81 2.30; Br4 1.82 -1.85 2.34; Br5 -1.83 -1.82 2.31; N6 0.02 0.04 4.16; H7 0.92 -0.30 4.52; H8 -0.72 -0.55 4.54; H9 -0.12 1.00 4.50; Mo(s) 1.47 1.45 -0.26; Mo(s) -1.49 -1.48 -0.26; Mo(s) -1.46 1.44 -0.21; Mo(s) 1.44 -1.47 -0.21"}, "doubts": ["Some of these results are doubtful; see the notes after them."], "notes_on_the_results": {"doubts": ["It has a moment in r²SCAN+rVV10 that differs from rev-vdW-DF2's by over 2 μB, so that energy may include the slab's own magnetism."]}, "run_times": ["a search for a fragment's poses with the learned potential PET-MAD (117 atoms): 973 s on 16 vCPUs (AMD EPYC).", "relaxations with a learned potential, and not DFT (117 atoms): 32 s on one shared H100.", "rev-vdW-DF2 relaxation of a slab, 3 runs (108 to 117 atoms): 56 to 919 s each on 16 vCPUs (AMD EPYC, Intel Xeon).", "rev-vdW-DF2 single point on a slab, with a search for lower electronic states, 2 runs (108 atoms): 31 to 1,487 s each on 16 vCPUs (AMD EPYC, Intel Xeon).", "r²SCAN+rVV10 single point on a slab, with a search for lower electronic states (108 atoms): 227 s on 16 vCPUs (AMD EPYC).", "optB88-vdW single point on a slab, with a search for lower electronic states (108 atoms): 95 s on 16 vCPUs (Intel Xeon).", "RPBE single point on a slab, with a search for lower electronic states (108 atoms): 122 s on 16 vCPUs (Intel Xeon).", "rev-vdW-DF2 single point on a slab, with a search for lower electronic states (117 atoms): 487 s on 32 vCPUs (Intel Xeon).", "rev-vdW-DF2 force constants of an adsorbate by finite differences in the DFT code, 2 runs (117 atoms): 1,197 to 1,597 s each on 16 vCPUs (AMD EPYC, Intel Xeon).", "r²SCAN+rVV10 single point on a slab, with a search for lower electronic states (117 atoms): 1,151 s on 32 vCPUs (Intel Xeon).", "optB88-vdW single point on a slab, with a search for lower electronic states (117 atoms): 421 s on 32 vCPUs (Intel Xeon).", "RPBE single point on a slab, with a search for lower electronic states (117 atoms): 657 s on 32 vCPUs (Intel Xeon)."]}